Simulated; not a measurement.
{"formula": "OsSeS", "space_group": "P2_1/c", "property": "Bader charges", "method": {"name": "r²SCAN, with Bader's analysis of the density", "program": "our DFT code", "known_error": "In our tests on over 100 crystals, our DFT code's and VASP's mean charges of an element differed by 0.01 e in the median, and by about 0.3 e at most, in perchlorates, where our DFT code's match a calculation with all the electrons."}, "notes": ["A Bader charge is not an oxidation state: in a salt it's usually smaller, and in an alloy it also counts how the atoms share the space.", "Our own script averages the atoms' charges, and gives any maximum of the density on a bond between two like atoms of a non-metal or metalloid to those atoms.", "The values leave out spin–orbit coupling."], "caution": "The crystal's structure or ground state is in some doubt; see the notes after the results.", "structure": {"cell": {"a": 6.018, "b": 5.819, "c": 6.01, "beta": 103.84}, "sites": [["Os", "4e", 0.2391, 0.0096, 0.2462], ["Se", "4e", 0.3523, 0.626, 0.147], ["S", "4e", 0.1402, 0.1252, 0.858]], "relaxed_in": "r²SCAN", "starting_structure": "a calculated one from the Alexandria database"}, "values": {"mean_charges_e": {"Os": 0.59, "Se": -0.16, "S": -0.43}, "mean_basin_volumes_Å3": {"Os": 16.0, "Se": 18.5, "S": 16.6}}, "ground_state": {"method": "r²SCAN", "program": "our DFT code", "energy_above_hull_meV_per_atom": 31, "magnetic_order": "none"}, "notes_on_the_results": {"notes": ["The remaining notes are on the crystal's structure and ground state.", "In r²SCAN, a gap as narrow as this crystal's is often half the real one, or less."]}, "run_times": {"this_property": ["Our DFT code, r²SCAN single point with Bader charges (12 atoms, 180 k-points): 24 s on 4 vCPUs (Intel Xeon)."]}}